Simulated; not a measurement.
{"formula": "ScNi3Zn9", "space_group": "C2/m", "property": "relaxed structure and formation energy", "method": {"name": "r²SCAN", "program": "dft", "known_error": "On alloys and other crystals with few anions or none in our tests, it missed measured formation enthalpies by 0.05 eV per atom and volumes by 1.5% on average. Its competing phases and elements may have used any of our builds. Put on one zero, their energies agreed within 0.13 meV per atom in nine of ten, but about one magnetic run in fifty ended in another state."}, "notes": ["A learned potential took the relaxation's first steps, and DFT finished it. No distortion of lower symmetry was looked for, except any that an order of spins or orbitals brings, so the crystal may be unstable against one.", "The hull is built from a list of measured and predicted phases of these elements, in the same method. Most of those were relaxed by a learned potential and then loosely by DFT, which in a few left the potential's cell as it was.", "In our tests the cohesive energies of 22 transition metals missed by 0.4 eV per atom on average, and a compound carries its elements' errors in proportion.", "The states at the Fermi level are averaged over about 0.1 eV.", "A label such as Ni1 counts that element's sites, in the structure's order.", "The formation energy is relative to hcp Sc (ferromagnetic in r²SCAN, unlike the real metal; the moments lower that metal by about 40 meV per Sc atom), ferromagnetic fcc Ni and hcp Zn.", "Our list of phases has no other structure of this formula, so none was compared."], "structure": {"cell": {"a": 4.942, "b": 11.978, "c": 6.446, "beta": 111.7}, "sites": [["Sc", "2a", 0, 0, 0], ["Ni", "2c", 0, 0, 0.5], ["Ni", "4e", 0.25, 0.25, 0], ["Zn", "2d", 0, 0.5, 0.5], ["Zn", "8j", 0.1102, 0.3899, 0.2133], ["Zn", "8j", 0.1535, 0.1739, 0.3351]], "relaxed_in": "r²SCAN", "before_relaxation": {"source": "a calculated one from the Alexandria database", "space_group": "C2/m", "cell": {"a": 5.005, "b": 12.213, "c": 6.522, "beta": 111.6}, "sites": [["Sc", "2a", 0, 0, 0], ["Ni", "2c", 0, 0, 0.5], ["Ni", "4e", 0.25, 0.25, 0], ["Zn", "2d", 0, 0.5, 0.5], ["Zn", "8j", 0.11, 0.3903, 0.2124], ["Zn", "8j", 0.1535, 0.1733, 0.3343]]}}, "values": {"formation_energy_eV_per_atom": -0.272, "energy_above_hull_meV_per_atom": 1, "cohesive_energy_eV_per_atom": 2.67, "band_gap_eV": 0.0, "states_at_fermi_level_per_eV_per_atom": 0.38, "unenhanced_sommerfeld_coefficient_mJ_per_K2_per_mol_of_atoms": 0.91, "density_g_per_cm3": 7.58, "volume_Å3_per_atom": 13.64, "magnetic_order": "none", "dimensions_of_bonding": 3, "is_polar": false, "nearest_neighbours_Å": {"Ni–Zn": 2.42, "Sc–Zn": 2.89}, "neighbours": {"Sc": "14 Zn at 2.89 to 3.26 Å and 6 Ni (2 at 3.22 and 4 at 3.24 Å)", "Ni1": "10 Zn (2 at 2.47, 4 at 2.50 and 4 at 2.58 Å) and 2 Sc at 3.22 Å [icosahedron]", "Ni2": "8 Zn at 2.42 to 2.55 Å, 2 Ni at 2.47 Å and 2 Sc at 3.24 Å [icosahedron]", "Zn1": "2 Ni at 2.47 Å, 8 Zn (4 at 2.49 and 4 at 2.66 Å) and 2 Sc at 3.26 Å [icosahedron]", "Zn2": "3 Ni (1 at 2.42, 1 at 2.46 and 1 at 2.50 Å), 7 Zn at 2.49 to 2.81 Å and 2 Sc at 3.05 and 3.11 Å [distorted icosahedron]", "Zn3": "3 Ni (1 at 2.51, 1 at 2.55 and 1 at 2.58 Å), 9 Zn at 2.62 to 3.07 Å and 1 Sc at 2.89 Å"}, "lowest_mixture_of_other_formulas": [{"formula": "Ni16Zn53", "space_group": "Cmce", "share_of_atoms": 0.391, "formation_energy_eV_per_atom": -0.201, "structure_is_from": "the Materials Project"}, {"formula": "ScNiZn4", "space_group": "P-62m", "share_of_atoms": 0.335, "formation_energy_eV_per_atom": -0.341, "structure_is_from": "our own calculations"}, {"formula": "ScNi4Zn8", "space_group": "I4/mmm", "share_of_atoms": 0.274, "formation_energy_eV_per_atom": -0.291, "structure_is_from": "Alexandria"}], "energy_above_that_mixture_meV_per_atom": 1}, "notes_on_the_results": {"notes": ["The relaxed crystal is itself among the listed phases, one from Alexandria.", "No lower state came from starting with parallel or opposed spins."]}, "run_times": {"relaxation_and_ground_state": ["The learned potential PET-OMat, first guess at the structure, which DFT may not use (13 atoms): 9 s on 4 vCPUs (Intel Xeon).", "r²SCAN single point, 4 runs (13 atoms): from 17 s to 24 s (both of those: 240 k-points, light settings) on 4 vCPUs (AMD EPYC), summing to 86 s.", "r²SCAN single point, 8 runs: from 12 s (13 atoms, 240 k-points, spin-polarised, light settings) to 51 s (26 atoms, 120 k-points, spin-polarised, light settings) on 16 vCPUs (AMD EPYC), summing to 3.5 min.", "r²SCAN relaxation, 2 runs (13 atoms): 17 s (240 k-points, 6 steps) and 27 s (600 k-points, 4 steps) on 16 vCPUs (AMD EPYC).", "r²SCAN single point with band energies (13 atoms, 288 k-points, bands at 368 k-points): 21 s on 16 vCPUs (AMD EPYC).", "Together these used 79 vCPU-minutes."]}}